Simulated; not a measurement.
{"formula": "CuV3O8", "space_group": "P-1", "property": "band gap and magnetic moments under pressure", "method": {"name": "r²SCAN, from cells of slightly less and more volume with the shape and atoms relaxed, at 0 K", "program": "dft", "known_error": "In our tests of r²SCAN on nine mostly stiff crystals without moments, the gap's dE/d ln V was on average 1.0 eV from the measured one and its dE/dP 7 meV per GPa, though a soft crystal's error per GPa can be many times that, and those tests say nothing of a magnet's slopes."}, "notes": ["The remaining notes are on the crystal's structure and ground state.", "r²SCAN binds monovalent Cu in oxides too weakly against divalent Cu and the metal, by about 0.1 eV for each Cu atom in our test against measurement. So it makes Cu₂O unstable against CuO and Cu, though the real one is stable.", "r²SCAN can choose the wrong magnetic order, or give one to a crystal that really has none."], "caution": "Some of these results are doubtful; see the notes after them.", "structure": {"cell": {"a": 4.88, "b": 5.185, "c": 6.545, "alpha": 82.53, "beta": 88.49, "gamma": 66.71}, "sites": [["Cu", "1a", 0, 0, 0], ["V", "1b", 0, 0, 0.5], ["V", "2i", 0.3659, 0.3227, 0.7257], ["O", "2i", 0.2162, 0.2367, 0.939], ["O", "2i", 0.2323, 0.2128, 0.536], ["O", "2i", 0.2357, 0.8512, 0.2595], ["O", "2i", 0.2532, 0.6918, 0.6779]], "relaxed_in": "r²SCAN", "starting_structure": "a calculated one from the Open Quantum Materials Database"}, "values": {"gap_slope_with_pressure_meV_per_GPa": -14.9, "gap_slope_with_log_volume_eV": 0.53, "least_direct_gap_slope_with_log_volume_eV": -0.39, "log_moment_slope_with_log_volume": -0.12, "hydrostatic_bulk_modulus_GPa": 35.7}, "ground_state": {"method": "r²SCAN", "program": "dft", "energy_above_hull_meV_per_atom": 27, "band_gap_eV": 0.42, "magnetic_order": "ferrimagnetic"}, "notes_on_the_results": {"notes": ["With 2% less and more volume (steps of 0.02 in ln V), and the shape and atoms relaxed, in the same magnetic order, the pressure changes by +0.75 and −0.68 GPa, which is a bulk modulus of 35.7 GPa. Each 1% of volume changes a by 0.04%, b by 0.39% and c by 0.83%, and the angles too.", "The r²SCAN gap changes by −13 meV when squeezed and by +8 meV when stretched, so dE/d ln V is 0.53 eV and dE/dP is −14.9 meV per GPa. The two sides differ, so that slope is rough.", "The least direct gap changes by +7 meV when squeezed and by −8 meV when stretched, so its dE/d ln V is −0.39 eV and its dE/dP is 11.1 meV per GPa.", "The integral of the spin density's size, which is 0.17 μB per atom, changes by +0.18% when squeezed and by −0.32% when stretched, so d ln m/d ln V is −0.12.", "A slope of under 1 eV in the volume is within the method's error, so even its sign is unsure.", "The remaining notes are on the crystal's structure and ground state.", "The crystal's relaxation began in space group C2/m with 12 atoms in the primitive cell, and didn't keep that symmetry.", "Without a U, the gap in r²SCAN of a compound with moments on an open d shell can be several times too narrow."]}, "run_times": {"this_property": ["r²SCAN relaxation in a fixed cell, 9 runs (24 atoms, 126 k-points, spin-polarised): from 99 s (4 steps) to 8.6 min (8 steps) on 16 vCPUs, summing to 44 min.", "r²SCAN single point, 3 runs (12 atoms, 252 k-points, spin-polarised): 18 to 61 s each on 16 vCPUs, summing to 97 s.", "r²SCAN single point with band energies, 3 runs (12 atoms, 252 k-points, spin-polarised): from 18 s (bands at 94 k-points) to 23 s (bands at 117 k-points) on 16 vCPUs (AMD EPYC), summing to 64 s.", "Together these used 12 vCPU-hours."]}}